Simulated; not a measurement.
{"formula": "IrF4", "space_group": "P2_12_12_1", "property": "Bader charges", "method": {"name": "r²SCAN, with Bader's analysis of the density", "program": "our DFT code", "known_error": "In our tests on over 100 crystals, our DFT code's and VASP's mean charges of an element differed by 0.01 e in the median, and by about 0.3 e at most, in perchlorates, where our DFT code's match a calculation with all the electrons."}, "notes": ["Sites are numbered by element in the order of the structure's list, and are given only where an element's atoms differ by 0.05 e or more.", "A Bader charge is not an oxidation state: in a salt it's usually smaller, and in an alloy it also counts how the atoms share the space.", "Our own script averages the atoms' charges, and gives any maximum of the density on a bond between two like atoms of a non-metal or metalloid to those atoms.", "The values leave out spin–orbit coupling.", "The remaining notes are on the crystal's structure and ground state.", "With spin–orbit coupling a gap in r²SCAN is usually too narrow, so it needn't be nearer the real one than the gap without.", "The magnetic orders were compared without spin–orbit coupling, which is strong on Ir, and can change which is lowest.", "r²SCAN can choose the wrong magnetic order, or give one to a crystal that really has none."], "caution": "The crystal's structure or ground state is in some doubt; see the notes after the results.", "structure": {"cell": {"a": 4.98, "b": 5.502, "c": 9.152}, "sites": [["Ir", "4a", 0.1624, 0.1284, 0.1216], ["F", "4a", 0.0319, 0.8622, 0.7376], ["F", "4a", 0.0278, 0.8362, 0.2305], ["F", "4a", 0.1804, 0.0844, 0.49], ["F", "4a", 0.1784, 0.6104, 0.4982]], "relaxed_in": "r²SCAN", "starting_structure": "a calculated one from the Open Quantum Materials Database"}, "values": {"mean_charges_e": {"Ir": 2.18, "F": -0.55}, "charges_of_unlike_sites_e": {"F1": -0.51, "F2": -0.6, "F3": -0.51, "F4": -0.57}, "mean_basin_volumes_Å3": {"Ir": 12.2, "F": 12.6}}, "ground_state": {"method": "r²SCAN", "program": "our DFT code", "energy_above_hull_meV_per_atom": 19, "magnetic_order": "ferromagnetic"}, "notes_on_the_results": {"notes": ["The remaining notes are on the crystal's structure and ground state.", "Another structure of this formula, one from the Materials Project in space group Fdd2, lies 19 meV per atom below the crystal.", "Without a U, the gap in r²SCAN of a compound with moments on an open d shell can be several times too narrow."]}, "run_times": {"this_property": ["Our DFT code, r²SCAN single point with Bader charges (20 atoms, 160 k-points, spin-polarised): 46 s on 16 vCPUs (AMD EPYC)."]}}